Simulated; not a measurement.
{"formula": "Zr3Pt4", "space_group": "R-3", "property": "pair of antisites", "of": {"defect": "Pt and Zr on each other's sites", "charge": 0}, "method": {"name": "r²SCAN supercell, relaxed in a fixed cell", "program": "dft", "known_error": "It wasn't checked against measurement; in our tests larger cells changed it by up to 0.52 eV, and may change it by more where the two atoms aren't neighbours or leave their sites."}, "notes": ["Two nearby atoms of unlike elements, from among Pt and Zr, were exchanged in a supercell of 56 atoms that repeats every 10.4 Å, and all atoms were relaxed in the fixed cell.", "An element's sites are numbered in the order in which the structure lists them.", "The values leave out spin–orbit coupling."], "structure": {"cell": {"a": 12.606, "c": 5.548}, "sites": [["Zr", "18f", 0.0432, 0.2158, 0.2274], ["Pt", "3a", 0, 0, 0], ["Pt", "3b", 0, 0, 0.5], ["Pt", "18f", 0.0539, 0.2703, 0.711]], "relaxed_in": "r²SCAN", "starting_structure": "a calculated one from the Materials Cloud three-dimensional crystals database, as copied in the data set Massive Atomic Diversity"}, "values": {"energy_to_exchange_two_nearby_atoms_eV": 2.02}, "ground_state": {"method": "r²SCAN", "program": "dft", "energy_above_hull_meV_per_atom": 34, "magnetic_order": "none"}, "notes_on_the_results": {"notes": ["The cheapest pair is Pt2–Zr (2.92 Å), whose exchange takes 2.02 eV.", "The mean distance to the atoms that were nearest to each site goes from 2.88 to 3.12 Å with Zr on Pt2's site (3 Pt and 5 Zr, which end at 2.53 to 3.86 Å) and from 2.85 to 2.97 Å with Pt on Zr's site (7 Pt and 1 Zr, which end at 2.53 to 3.68 Å). Those atoms are each site's nearest before the swap, and needn't be so afterwards. The distances that shorten by 0.4 Å or more, to under 3.6 Å, are 3 Pt–Zr from 3.31 to 2.82 Å, 1 Pt–Zr from 3.34 to 2.86 Å and 3 Pt–Pt from 3.51 to 3.03 Å. In all, 2 Pt and 1 Zr move by 0.7 to 1.0 Å.", "One Zr lies 6.0 Å away, about as far as the supercell reaches, yet its bond to one Pt, which is 5.2 Å from the defect, goes from 3.11 to 3.30 Å. So the distortion may be that of the defect and its copies together, and a lone one's may differ. A learned potential (PET-OMat) gave DFT its first guesses, and found no other low minimum by pushing the atoms around this pair, leaving aside any in which it goes back. Also relaxed: Pt1–Zr (2.79 Å), 0.70 eV higher; Pt3–Zr (2.76 Å), 0.86 eV higher; Pt3–Zr (2.88 Å), 0.97 eV higher; Pt3–Zr (2.71 Å), 1.14 eV higher; Pt3–Zr (2.93 Å), 1.20 eV higher. That comparison is only on the relaxation's coarser k-points. Further pairs were relaxed only with that potential, which puts Pt3–Zr (2.96 Å) and Pt3–Zr (3.09 Å) higher, though it can misrank them."]}, "run_times": {"this_property": ["The learned potential PET-OMat, relaxations of a supercell with an antisite pair (56 atoms, 8 defect positions): 40 s on 16 vCPUs (AMD EPYC).", "r²SCAN relaxation in a fixed cell, 7 runs (56 atoms, 3×3×3 k-mesh): from 2.3 min (6 steps) to 4.1 min (10 steps) on 16 vCPUs (AMD EPYC), summing to 21 min.", "r²SCAN single point, 14 runs: from 72 s (14 atoms, 648 k-points) to 4.9 min (56 atoms, 3×3×3 k-mesh, spin-polarised) on 16 vCPUs (AMD EPYC), summing to 51 min.", "r²SCAN single point (14 atoms, 108 k-points): 13 s on 4 vCPUs (AMD EPYC).", "Together these used 20 vCPU-hours.", "Its runs, timed or not, include those on the perfect crystal."]}}